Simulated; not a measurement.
{"title": "The resistivity that dilute Y adds to Cu", "method": "Plane-wave PAW DFT in our DFT code, at 570 eV with a Fermi–Dirac smearing of 0.1 eV. In a small cell of 64 sites, r²SCAN relaxed each defect from one or more shaken starts with no symmetry, and the lowest end was searched for lower electronic and magnetic states in each functional but LAK, which is run without spin, and only where r²SCAN finds no moment. A moment that gains under 0.01 eV is dropped. That form, and up to two within 0.2 eV of it, were then relaxed with their symmetry held in a large cell of 216 sites at the crystal's own lattice, which chose between them. The resistivity is that of a lone defect in the infinite metal, to all orders in the large cell's self-consistent potential (on 4×4×4 k-points), and is averaged over its equivalent sites and orientations. One at.% is one defect for each 100 of the crystal's atoms. PBEsol, RPBE and LAK take the same structure, scaled to their own volume of the crystal. It's the cold, dilute limit, with no phonons, clusters or Kondo effect, and with no spin–orbit coupling unless that is named.", "our tests": "In our r²SCAN tests on about ten symmetric defects in six good metals, a denser mesh or a smearing of 0.04 eV changed the resistivity by at most 2%, and a cell of half the size by at most 4% (or 5% for one very weak scatterer). On 28 impurities' places, about twice as many fresh starts of the same kinds found nothing lower by more than about 0.01 eV, but other kinds of start often did. The functionals' spread is no bound on the error. Where H, B, C, N, O, F, P, S, Cl or Ar stands for a host atom, it was also searched from farther off that site. That found a lower form or pair at about one site in five, as their records say. Other guests had that search only in a few roomy hosts. About 600 of the searched sites also had a wider search in VASP, which led to a still lower form or pair at about 4% of them, so some of the rest probably have one too.", "lab check": "This method passed its lab check on elemental metals. The main method differed from the measured residual resistivities of 67 solutes and vacancies, in 12 elemental metals, by 30% on average, where our limit for passing is 35%. The 6 vacancies were off by a factor of 1.6 on average (5 too high), and the 12 solutes in cobalt by a factor of 1.6 on average (11 too low). The worst was a magnetic solute, too low by a factor of 4.9 in r²SCAN, but within a quarter in three other functionals. The main method differed from 6 less certain values, among them Ru's only two, by a factor of 2.3 on average. We found no measurement for Rh, Ir or a compound.", "host": {"formula": "Cu", "structure": "fcc", "space group": "Fm-3m (225)", "a, b and c in r²SCAN, Å": [3.576, 3.576, 3.576]}, "defects": [{"defect": "Y on the Cu site", "the added resistivity in the dilute limit, in µΩ·cm per at.%, as a mean over directions": {"r²SCAN": 8.43, "PBEsol": 8.53, "RPBE": 7.89, "LAK": 8.21}, "the methods' range, as % of their mean": 8, "that resistivity from the small cell, in r²SCAN": {"relaxed": 8.66, "with the host's atoms left on their sites": 9.49}, "the relaxed defect, in r²SCAN": {"nearest atoms' distances from it, Å (and those of their sites in the perfect crystal)": ["12 Cu at 2.68 (2.53)"], "largest move of a host atom, Å": 0.16, "swelling of the crystal at a fixed number of sites, Å³, from the stress": 17.4, "Bader charge, e": 1.52}, "search": {"starts": 1}}], "series": ["The resistivity of Y in place of an atom in conductors for wiring", "The resistivity of foreign atoms on the Cu site of Cu"], "structures, in r²SCAN": {"crystal": {"primitive vectors, Å": [[0.0, 1.7879, 1.7879], [1.7879, 0.0, 1.7879], [1.7879, 1.7879, 0.0]], "atoms, Å": ["Cu 0 0 0"], "supercell, in primitive vectors": [[6, 0, 0], [0, 6, 0], [0, 0, 6]]}, "Y on the Cu site": {"place in the crystal, Å": [0.0, 0.0, 0.0], "nearest atoms, from there": ["Y 0 0 0", "Cu 1.898 1.898 0", "Cu -1.898 -1.898 0", "Cu 1.898 0 1.898", "Cu 0 -1.898 1.898", "Cu -1.898 0 -1.898", "Cu 0 1.898 -1.898", "Cu 0 1.898 1.898", "Cu -1.898 0 1.898", "Cu -1.898 1.898 0", "Cu 0 -1.898 -1.898", "Cu 1.898 0 -1.898", "Cu 1.898 -1.898 0", "Cu 0 0 3.552", "Cu 0 3.552 0", "Cu -3.552 0 0", "Cu 3.552 0 0", "Cu 0 -3.552 0", "Cu 0 0 -3.552"]}}, "run_times": ["r²SCAN relaxation of the perfect crystal in our DFT code (1 atoms): 4 s on 8 vCPUs (AMD EPYC).", "r²SCAN relaxations from several starts, without symmetry, in our DFT code (64 atoms): 1,519 s on 16 vCPUs (Intel Xeon).", "r²SCAN search for lower electronic states in our DFT code (64 atoms): 404 s on 16 vCPUs (Intel Xeon).", "PBEsol stresses of the perfect crystal, for its volume, in our DFT code (1 atoms): 5 s on 8 vCPUs (AMD EPYC).", "PBEsol search for lower electronic states in our DFT code (64 atoms): 215 s on 16 vCPUs (AMD EPYC 9755).", "RPBE stresses of the perfect crystal, for its volume, in our DFT code (1 atoms): 6 s on 8 vCPUs (AMD EPYC).", "RPBE search for lower electronic states in our DFT code (64 atoms): 158 s on 16 vCPUs (AMD EPYC).", "r²SCAN relaxation in our DFT code (216 atoms): 225 s on 16 vCPUs (AMD EPYC 9755).", "r²SCAN residual resistivity in our DFT code, 3 runs (64 to 216 atoms): 27 to 502 s each on 16 vCPUs (AMD EPYC, Intel Xeon, Intel Xeon Platinum 8259CL).", "PBEsol residual resistivity in our DFT code (216 atoms): 380 s on 16 vCPUs (Intel Xeon 6975P-C).", "RPBE residual resistivity in our DFT code (216 atoms): 405 s on 16 vCPUs (Intel Xeon).", "LAK stresses of the perfect crystal, for its volume, in our DFT code (1 atoms): 6 s on 8 vCPUs (AMD EPYC).", "LAK residual resistivity in our DFT code (216 atoms): 571 s on 16 vCPUs (Intel Xeon).", "r²SCAN single point on the perfect supercell in our DFT code, 2 runs (64 to 216 atoms): 12 to 35 s each on 16 vCPUs (AMD EPYC).", "PBEsol single point on the perfect supercell in our DFT code (216 atoms): 30 s on 16 vCPUs (AMD EPYC).", "RPBE single point on the perfect supercell in our DFT code (216 atoms): 32 s on 16 vCPUs (AMD EPYC).", "r²SCAN stresses of the perfect crystal, for its volume, in our DFT code (1 atoms): 7 s on 8 vCPUs (AMD EPYC)."]}